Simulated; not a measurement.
{"defect": "N in place of O", "place": "1.5 Å from the electrode's outer plane at interface 1", "stack": "amorphous SiO₂ between Mo(110) electrodes with 1.8 more O per nm²", "series": ["N in place of O, in a stack of amorphous SiO₂ between Mo(110) electrodes with 1.8 more O per nm², by its depth", "Impurities in place of O at interface 1, in a stack of amorphous SiO₂ between Mo(110) electrodes with 1.8 more O per nm², by the element", "N in place of O at the interface, for amorphous SiO₂ between electrodes, by the electrode"], "model": "The clean cell has 210 atoms and an area of 112 Å², with sides of 10.3 and 10.9 Å. It repeats the electrode and the oxide with no vacuum, so it's a shorted capacitor with two interfaces, whose outer planes of metal are 19.5 Å apart. The electrode is 5 atomic planes of bcc Mo(110). It has r²SCAN's lattice. The oxide has 2 O atoms beyond its formula for each interface. The learned potential PET-MAD melted the oxide and cooled it over 19 ps to its bulk's density, with springs that kept the electrode whole, the silica fully bonded and the layers from mixing. r²SCAN took the lowest of 2 such stacks, tried 14 local disturbances on it (none of the last round lowered it by over 0.06 eV), and relaxed its atoms and period. It is one model, and a real interface has many structures. A barrier comes from a straight line through the oxide's inner potentials, extended towards the metal, though in a glass they can bend. ", "method": "Plane-wave PAW DFT, with waves that fade out about a cutoff of 510 eV and end at 561, a shifted 2×2×1 k-mesh and 0.2 eV of Gaussian smearing, extrapolated to none. The meta-GGA r²SCAN relaxed all the atoms. The screened hybrid HSE06, the meta-GGA LAK and the GGA PBEsol are single points on its structures. Each functional's last run had a search for lower electronic states, and a free spin unless a note says otherwise. A hybrid gives the oxide the widest gap of these, and is the least suited to the metal. The learned potential PET-MAD relaxed 15 starts at this site. r²SCAN relaxed 3 of the resulting forms. Before r²SCAN's lowest form was chosen, another learned potential relaxed 64 distortions of the best so far, and r²SCAN relaxed 3 of the new forms that it gave. The lattice is the clean stack's. Every formation energy includes r²SCAN's step to a 4×4×1 mesh, which is −0.03 eV. The oxide's band edges are its bulk's in the same functional, lined up by the potential at its inner atoms. A glass's lie in the tails of its bands. The cell is neutral, so any charge on the defect comes from the electrodes, whose Fermi level sets it. Every value is for this cell's 8.9 × 10¹³ defects per cm², with no correction to a lone defect. Inside the oxide that density favours smaller charges, lowers a positive defect's levels and raises a negative one's. No value has vibrations or temperature.", "known_errors": "Against 10 measured barriers for electrons, in stacks with stoichiometric interfaces, HSE06 was 1.34 eV off on average (42% of their size), mostly too low. That failed our check, as it did no better between like cases than predicting no change. Against 8 measured barriers for electrons, in stacks with oxidised interfaces, HSE06 was 0.80 eV off on average (25% of their size), mostly too low. That failed our check, as it did no better between like cases than predicting no change. A defect's shift of the barrier had the measured sign in 9 of 9 cases in HSE06, as a median over sites, though 7 of those medians were under 0.1 eV. No formation energy or size of a shift was checked. Where this model's barriers differ from a real gate's, a defect inside the oxide can take another charge there, and its energy differs by about its charge times that. In r²SCAN, doubling the cell's area (at one k-point) lowered the formation energies of charged defects inside the oxide by 0.07 to 0.21 eV in HfO₂ (four cases, averaging 3.5% of their mean size) and by 0.4 to 0.5 eV in SiO₂ (three, 23%). It moved two in amorphous Al₂O₃ by −0.1 and +0.7 eV, the second of which had rebuilt the small cell's glass, and two at an interface by up to 0.06 eV. A harder search, from other random starts, agreed within 0.02 eV in 22 of 23 sampled cases, and lowered one O vacancy in a glass by 1.4 eV (23%). Both used only PET-MAD. Further starts from another learned potential lowered 5 of 50 cases by over 0.1 eV, by a median of 0.4 eV (19%) and up to 4.8, and the method says whether this case had those. No search annealed, so a lower form can still be missed, above all in a glass.", "notes": ["In r²SCAN the bonding also changed over 5 Å from the defect (Mo7–O154 and Mo11–O122), which is particular to this model, and the bands' shifts include that dipole."], "conventions": "A formation energy exchanges atoms with N₂ molecules and O₂ molecules. Edges and peaks count from the Fermi level, and the near atoms' places from the defect, with z rising through the oxide from interface 1 to 2. The barrier runs from the Fermi level to the oxide's conduction edge. The bands' shift fades towards a far electrode because the two are shorted. The barrier's shift follows that of the bands back to the nearer interface, and a positive one raises the electrode's effective work function. A peak is one in the density of Kohn–Sham states on the oxide's atoms near the defect, between −5 and +2.8 eV, and isn't a charge transition level. An orbital of both spins that lay wholly on those atoms would count as two states.", "the_site_in_the_clean_stack_in_r²SCAN": [{"atom": "O193", "bonds_angstrom": ["Si 1.63", "Mo 2.17", "Mo 2.19"], "bader_charge": -1.5}], "formation_energy_eV": {"HSE06": 1.79, "LAK": 1.92, "r²SCAN": 1.93, "PBEsol": 1.81}, "electron_barrier_of_the_clean_interface_eV": {"HSE06": 3.04, "LAK": 2.46, "r²SCAN": 2.7, "PBEsol": 2.35}, "shift_of_that_barrier_eV": {"HSE06": -0.02, "LAK": -0.02, "r²SCAN": -0.02, "PBEsol": -0.01}, "agreement_of_the_functionals": {"formation_energy": "the same sign in all, with a spread of 0.14 eV, or 8% of its mean size", "shift_of_the_barrier": "within 0.02 eV of zero in all, with a spread of 0.01 eV"}, "relaxed_structure": {"r²SCAN": {"bonds_angstrom": {"N211": {"Si175": 1.74, "Mo72": 2.14, "Mo76": 2.14, "Mo79": 2.14}}, "new_bonds_between_host_atoms_angstrom": {"Mo7–O154": 2.27, "Mo11–O122": 2.53}, "largest_move_of_a_host_atom_angstrom": {"within 5 Å": 0.54, "beyond": 0.55}, "near_atoms_angstrom": {"N211": [0.0, 0.0, 0.0], "Si175": [0.18, 0.8, 1.53], "Mo72": [-1.06, 1.19, -1.43], "Mo76": [-0.65, -1.56, -1.32], "Mo79": [1.62, 0.44, -1.34], "O191": [1.81, 1.25, 1.68], "O190": [-0.96, 1.95, 1.78], "O106": [0.37, -0.06, 2.95], "Si161": [-1.97, 2.5, 0.59], "Mo80": [2.04, -2.35, -1.45], "Si150": [2.01, 0.14, 2.93], "Mo59": [0.49, -0.64, -3.55], "O152": [2.52, -1.29, 2.4], "Mo77": [-3.25, -1.1, -1.51], "Mo75": [1.44, 3.16, -1.51], "O165": [3.55, -2.12, 0.11], "Mo60": [-2.15, 0.01, -3.6]}}}, "other_minima_without_the_electronic_search": {"r²SCAN": [{"eV_higher": 0.22, "bonded_to": "three Mo and one Si"}, {"eV_higher": 0.47, "bonded_to": "three Mo and one Si"}, {"eV_higher": 1.0, "bonded_to": "three Mo"}]}, "electrons": {"HSE06": {"oxide_edges_nearest_the_defect_in_the_clean_stack_eV": {"valence": -4.43, "conduction": 3.04}, "those_edges_as_the_layer_of_defects_shifts_them_eV": {"valence": -4.45, "conduction": 3.02}, "peaks_that_it_adds_in_that_gap": "none found", "bader_electrons_gained_by_the_electrode": -0.35, "bader_charges": {"N211": -1.83, "Si175": 3.24, "Mo72": 0.34, "Mo76": 0.3, "Mo79": 0.31}, "their_changes_from_the_clean_stack": {"Si175": -0.05, "Mo72": 0.02, "Mo76": 0.28, "Mo79": 0.08}, "spin_on_the_near_atoms_muB": 0.0, "shift_of_the_oxide's_bands_eV_by_distance_from_that_interface": {"4 Å": -0.02, "7 Å": -0.02, "10 Å": -0.04, "13 Å": -0.04, "16 Å": -0.02}}, "LAK": {"oxide_edges_nearest_the_defect_in_the_clean_stack_eV": {"valence": -3.76, "conduction": 2.46}, "those_edges_as_the_layer_of_defects_shifts_them_eV": {"valence": -3.78, "conduction": 2.44}, "peaks_that_it_adds_in_that_gap": "none found", "bader_electrons_gained_by_the_electrode": -0.38, "bader_charges": {"N211": -1.89, "Si175": 3.3, "Mo72": 0.41, "Mo76": 0.29, "Mo79": 0.3}, "their_changes_from_the_clean_stack": {"Si175": -0.04, "Mo72": 0.04, "Mo76": 0.29, "Mo79": 0.09}, "spin_on_the_near_atoms_muB": 0.0, "shift_of_the_oxide's_bands_eV_by_distance_from_that_interface": {"4 Å": -0.02, "7 Å": -0.01, "10 Å": -0.03, "13 Å": -0.04, "16 Å": -0.02}}, "r²SCAN": {"oxide_edges_nearest_the_defect_in_the_clean_stack_eV": {"valence": -3.66, "conduction": 2.7}, "those_edges_as_the_layer_of_defects_shifts_them_eV": {"valence": -3.68, "conduction": 2.69}, "peaks_that_it_adds_in_that_gap": "none found", "bader_electrons_gained_by_the_electrode": -0.36, "bader_charges": {"N211": -1.83, "Si175": 3.26, "Mo72": 0.36, "Mo76": 0.3, "Mo79": 0.31}, "their_changes_from_the_clean_stack": {"Si175": -0.04, "Mo72": 0.02, "Mo76": 0.29, "Mo79": 0.08}, "spin_on_the_near_atoms_muB": 0.0, "shift_of_the_oxide's_bands_eV_by_distance_from_that_interface": {"4 Å": -0.02, "7 Å": -0.01, "10 Å": -0.03, "13 Å": -0.04, "16 Å": -0.02}}, "PBEsol": {"oxide_edges_nearest_the_defect_in_the_clean_stack_eV": {"valence": -3.28, "conduction": 2.35}, "those_edges_as_the_layer_of_defects_shifts_them_eV": {"valence": -3.29, "conduction": 2.34}, "peaks_that_it_adds_in_that_gap": "none found", "bader_electrons_gained_by_the_electrode": -0.32, "bader_charges": {"N211": -1.73, "Si175": 3.16, "Mo72": 0.32, "Mo76": 0.29, "Mo79": 0.3}, "their_changes_from_the_clean_stack": {"Si175": -0.05, "Mo72": 0.01, "Mo76": 0.27, "Mo79": 0.07}, "spin_on_the_near_atoms_muB": 0.0, "shift_of_the_oxide's_bands_eV_by_distance_from_that_interface": {"4 Å": -0.01, "7 Å": -0.01, "10 Å": -0.03, "13 Å": -0.03, "16 Å": -0.02}}}, "run_times": ["search of the defect's forms with the learned potential PET-MAD (210 atoms): 150 s on 16 vCPUs (Intel Xeon).", "relaxation with r²SCAN, 8 runs (210 atoms): 91 to 395 s each on 16 vCPUs (AMD EPYC, Intel Xeon).", "single point with r²SCAN, 4 runs (210 atoms): 241 to 1,032 s each on 16 vCPUs (AMD EPYC).", "relaxations with a learned potential, and not DFT (210 atoms): 12 s on one shared H100.", "single point with HSE06, 2 runs (210 atoms): 191 to 202 s each on one H200.", "single point with LAK, 2 runs (210 atoms): 1,260 to 1,318 s each on 16 vCPUs (AMD EPYC).", "single point with PBEsol, 2 runs (210 atoms): 340 to 419 s each on 16 vCPUs (AMD EPYC)."]}